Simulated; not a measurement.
{"formula": "BaSn2As2", "space_group": "R-3m", "property": "Bader charges", "method": {"name": "r²SCAN+rVV10, with Bader's analysis of the density", "program": "our DFT code", "known_error": "In our tests on over 100 crystals, our DFT code's and VASP's mean charges of an element differed by 0.01 e in the median, and by about 0.3 e at most, in perchlorates, where our DFT code's match a calculation with all the electrons."}, "notes": ["A Bader charge is not an oxidation state: in a salt it's usually smaller, and in an alloy it also counts how the atoms share the space.", "Our own script averages the atoms' charges, and gives any maximum of the density on a bond between two like atoms of a non-metal or metalloid to those atoms.", "Electrons between the atoms, as in an electride, count as an atom's unless the density has a maximum there.", "The values leave out spin–orbit coupling.", "The remaining notes are on the crystal's structure and ground state.", "The ground state's two gaps alone don't show whether spin–orbit coupling has inverted the bands."], "caution": "The crystal's structure or ground state is in some doubt; see the notes after the results.", "structure": {"cell": {"a": 4.289, "c": 27.506}, "sites": [["Ba", "3a", 0, 0, 0], ["Sn", "6c", 0, 0, 0.2076], ["As", "6c", 0, 0, 0.4109]], "relaxed_in": "r²SCAN+rVV10", "starting_structure": "a calculated one from the Alexandria database"}, "values": {"mean_charges_e": {"Ba": 1.28, "Sn": 0.51, "As": -1.15}, "mean_basin_volumes_Å3": {"Ba": 27.7, "Sn": 26.6, "As": 32.6}}, "ground_state": {"method": "r²SCAN+rVV10", "program": "our DFT code", "energy_above_hull_meV_per_atom": 0, "magnetic_order": "none"}, "notes_on_the_results": {"notes": ["The remaining notes are on the crystal's structure and ground state.", "Learned potentials relaxed some other structures of this formula and put them higher, and DFT didn't calculate them, so one may still be lower.", "The ground state's bands, in r²SCAN+rVV10, touch or overlap only slightly, and that functional can close a real gap."]}, "run_times": {"this_property": ["Our DFT code, r²SCAN+rVV10 single point with Bader charges (5 atoms, 722 k-points): 18 s on 4 vCPUs (AMD EPYC)."]}}